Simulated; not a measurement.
{"material": "amorphous SiO₂/largely crystalline HfO₂ with an oxide layer of 50% Ca and 50% U", "family": "dipole layers between amorphous silica and largely crystalline hafnia", "design": {"dopant": "U", "codopant": "Ca", "share": 50}, "added_cations_1e14_per_cm2": {"Ca": 3.63, "U": 3.63}, "method": "Learned potentials made this structure. NEP89 quenched the two films, and PET-MAD relaxed them, and then, with every mass set to 25 u, melted the middle of the stack at 5000 K, held it at 3200 K for 4.5 ps, cooled it to 1400 K in 9 ps and then to 100 K, and relaxed it. r²SCAN in our DFT code at 500 eV (PAW, Γ point, dipole correction) then relaxed it for up to 12 steps, towards 0.12 eV/Å. Atoms tagged 0 stayed where the potentials put them, and those tagged 2 moved as one body. The undoped stacks' and crystalline oxides' values were calculated beforehand in our DFT code, with the same PAW files. A threshold shift is the vacuum step of a blank, which is the same stack with a layer of HfO₂, less this stack's.", "check_against_measurements": {"summary": "This method missed its check against measured shifts twice. At first, against the stack with no layer, only three of La, Al, Y, Mg and Sc had the right sign, where four were asked. The blank was brought in after that, and Ti, Ta, Sr and three lanthanides were tried, the last with Y standing in for them in the melt. Differences between layers were then 0.32 V off (root mean square), where 0.25 was allowed and predicting no change gives 0.44. Against the blank, ten of the 11 shifts were too negative, and two of the three measured as positive weren't reproduced. The most negative shift was about twice the largest reported for it, and for the four new elements with negative measured shifts, differences were no better than predicting none. So the check supports a large change's direction, and not its size. Most measured doses are unknown, and two values are inferred from abstracts. The other elements, and the gap, thickness and energy, are unchecked.", "properties": {"threshold shift": {"bar": "missed, with differences between layers 0.32 V off, where 0.25 was allowed and predicting no change gives 0.44, and two of three measured positive shifts not reproduced", "least_change_taken_as_resolved": "0.75 V"}}}, "limits": "There is no silicon channel, gate metal or fixed charge, and the layer was put at the interface by hand. The potentials have no explicit long-range electrostatics. PET-MAD's energies favour large dipoles more than r²SCAN's do, so it probably exaggerates differences between layers. The slab's free faces can set its gap. The melt's height is fixed by an assumed volume for each oxide, which the added thickness mostly repeats.", "zero_of_the_shifts": "The blank only adds HfO₂ to HfO₂, which should shift nothing, yet its vacuum step lies 0.26 ± 0.05 V from that of the stack with no layer, for an unknown cause. So the zero of these shifts is unsure by about that much, and those from the blank were mostly more negative than the measured ones.", "cells": 124, "threshold_shift_V": {"mean": -0.321, "standard_error": 0.074}, "added_thickness_angstrom": {"mean": 3.023, "standard_error": 0.024}, "slab_gap_r2SCAN_plus_HSE06_opening_eV": {"mean": 2.703, "standard_error": 0.06}, "energy_per_cation_from_crystalline_oxide_eV": {"mean": -0.268, "standard_error": 0.031}, "single_cells_shifts_V": [1.57, 0.64, -1.29, -0.99, -0.5, -0.06, -0.3, 0.04, -1.37, 0.03, -0.51, -0.41, -0.87, -1.19, 0.72, -0.19, -1.01, -0.25, -0.27, -0.51, -1.77, 0.35, 0.03, 0.61, 0.51, 0.03, -0.75, 0.43, 0.06, -0.2, -1.1, 0.56, 1.24, -0.02, -1.36, -0.32, -0.06, 0.02, -0.69, -0.21, 0.64, -0.58, -0.24, 0.35, -0.67, 1.42, -0.32, -0.19, 0.19, -1.95, 0.5, -0.56, -0.12, -0.19, -1.13, -0.35, 0.64, -0.66, -1.3, 0.34, -0.73, -1.87, 0.92, -0.79, 2.12, -0.76, -1.25, 0.12, -0.63, 1.21, 1.12, 0.29, -0.88, -1.02, -0.68, -0.34, -0.47, -0.74, 0.0, -1.1, -1.53, 0.19, 0.0, -1.17, -0.29, -1.01, -2.08, 1.01, -0.95, 1.12, 0.2, -0.72, 0.33, -1.54, 1.05, -2.31, -2.55, -1.15, -0.67, -0.36, 0.62, -1.01, 0.38, -0.19, -0.19, -0.56, -0.45, -1.06, -1.56, -0.65, -0.02, 0.74, -0.09, -1.15, -0.41, -0.72, -0.06, -0.85, 1.07, -0.18, -0.86, -0.67, -0.33, -0.2], "report": "Means over 124 cells, each ± its standard error. Learned potentials melted, quenched and relaxed them, and r²SCAN relaxed their middles further.\nLeft out: 4 because the gap was under 0.2 eV.\nThreshold shift from the blank: −0.32 ± 0.07 V. Single cells scatter by 0.83 V, with quartiles of −0.85, −0.32 and +0.13 V.\nThat is a dipole of −0.12 ± 0.03 D for each added cation, counted positive where the hafnia's side is positive.\nFrom the stack with no layer, the shift would be −0.04 ± 0.07 V. The check against measurements didn't settle which zero is better.\nFormal ionic charges on the same atoms, with no electronic screening, would give −0.17 ± 0.37 V from the blank.\nIn 4 of the cells, HSE06 at fixed atoms moves the shift by +0.01 ± 0.03 V. That isn't included.\nNo measured shift was compared for Ca.\nNo measured shift was compared for U.\nCa: effective coordination number 4.9, with Ca–O bonds of 2.35 Å. Of its oxygens, 46% also bind Si and 47% Hf. Its depths have a standard deviation of 2.1 Å.\nU: effective coordination number 4.5, with U–O bonds of 2.01 Å. Of its oxygens, 22% also bind Si and 52% Hf. Its depths have a standard deviation of 1.9 Å.\nAgainst the stack with no layer, Si–O–Si bridges change by −1.9 ± 0.2 a cell, and oxygens on just one Si by +3.9 ± 0.4. Against the blank, whose HfO₂ itself opens about two bridges, they change by +0.2 ± 0.2 and −0.2 ± 0.4.\nThickness added to the stack with no layer: +3.02 ± 0.02 Å. The melt was held 3.04 Å taller, by an assumed 41.9 Å³ for each added cation with its oxygen, so this thickness mostly repeats an input.\nGap of the whole slab: 2.70 ± 0.06 eV, against 5.09 in the blank. It is r²SCAN's mean of 1.29 eV, plus the 1.41 eV that HSE06 adds in 4 of the cells.\nIn r²SCAN the highest filled state lies 93% on O, with 33% in the two unmelted outer layers. In r²SCAN the lowest empty state lies 89% on U, 10% on O, with 0% in the two unmelted outer layers. A state's shares are as our DFT code divides it among the atoms, and another division would give other shares.\nEnergy to take in a cation from CaO (space group 225, relaxed in r²SCAN in VASP) and UO₃ (space group 19, relaxed in r²SCAN in VASP): −0.27 ± 0.03 eV. It includes what the fast quench leaves in the glass.\nr²SCAN's root mean square force on the melted atoms was 0.32 eV/Å before it relaxed them. The largest force left in a cell has a median of 0.11 eV/Å, and is at most 1.98.", "run_times": ["melt and quench of 2 cells with the learned potential PET-MAD, 64 runs (168 atoms): 3,967 to 7,503 s each on 4 vCPUs (AMD EPYC).", "r²SCAN relaxation in our DFT code, 128 runs (168 atoms): 435 to 2,648 s each on 16 vCPUs (AMD EPYC, Intel Xeon).", "HSE06 single point in our DFT code, 4 runs (168 atoms): 721 to 2,052 s each on 16 vCPUs (AMD EPYC, Intel Xeon)."]}